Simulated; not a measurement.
{"material": "amorphous Nb₆₇Ti₂₀Pb₁₃ oxide", "nominal_atomic_percent": {"Nb": 20.9, "O": 68.8, "Pb": 4.06, "Ti": 6.24}, "how_its_cells_were_made": "The learned potential PET-MAD-S 1.6 cooled 6 melts of about 99 atoms (starting temperature 3300 to 3900 K) at 72 to 87 K/ps, with its pressure corrected to DFT's, to 45% of their starting temperature, and then to 300 K in a few ps. VASP, in r²SCAN+rVV10 without spin, then relaxed each glass's atoms and volume at 0 K. Springs kept the hot anions from pairing. So fast a quench leaves more disorder than a real glass has, and the composition may really crystallise or unmix.", "cell": "Number 2 of 6. One cell's values scatter about the glass's.", "atoms_in_the_cell": {"Nb": 20, "O": 66, "Pb": 4, "Ti": 6}, "structure": {"method": "A learned potential's quench, last relaxed in r²SCAN+rVV10 by our DFT code.", "cubic_cell_side_angstrom": 11.183, "positions_angstrom": {"Nb": [[9.1, 0.54, 11.05], [9.99, 6.69, 3.96], [0.92, 3.85, 4.65], [2.04, 5.93, 9.72], [2.91, 3.07, 2.21], [5.04, 4.6, 0.06], [0.55, 2.96, 0.04], [8.52, 8.92, 10.13], [3.33, 8.58, 7.37], [3.25, 2.55, 8.99], [7.9, 3.81, 9.88], [7.73, 6.05, 1.16], [6.61, 8.05, 7.04], [5.48, 1.7, 4.18], [4.82, 6.57, 2.69], [8.23, 11.11, 5.92], [9.65, 10.07, 2.63], [0.62, 7.27, 6.5], [6.52, 2.4, 7.06], [4.49, 9.84, 4.4]], "O": [[10.68, 2.86, 4.24], [9.45, 9.67, 0.76], [7.49, 10.75, 10.75], [7.84, 9.32, 6.22], [9.19, 5.85, 2.28], [2.92, 9.98, 3.29], [1.66, 3.23, 6.22], [2.87, 9.25, 5.55], [8.85, 10.98, 4.1], [10.53, 3.43, 1.27], [1.88, 4.61, 3.08], [1.27, 0.21, 5.42], [3.85, 5.74, 10.42], [3.98, 0.56, 5.0], [9.73, 10.41, 9.61], [0.24, 6.68, 2.69], [1.9, 1.87, 9.96], [0.29, 4.48, 9.99], [6.82, 0.46, 7.35], [0.38, 8.29, 4.83], [4.93, 2.67, 5.76], [4.36, 4.52, 1.87], [7.07, 9.02, 8.84], [6.9, 6.79, 5.67], [2.0, 4.35, 0.67], [4.48, 1.98, 2.59], [4.86, 7.31, 7.58], [5.66, 6.51, 0.92], [2.39, 6.72, 6.3], [8.05, 2.19, 10.87], [8.93, 5.28, 10.73], [4.84, 5.6, 4.37], [9.21, 4.8, 8.22], [0.25, 5.6, 5.05], [5.16, 9.29, 6.18], [9.21, 8.33, 3.44], [7.59, 6.7, 8.0], [6.45, 3.42, 3.69], [5.17, 2.31, 8.37], [4.25, 2.98, 10.76], [3.04, 6.92, 2.14], [1.13, 6.71, 11.16], [1.72, 1.97, 1.36], [6.25, 4.54, 9.54], [9.4, 0.74, 1.74], [7.85, 7.72, 0.3], [9.69, 7.62, 9.49], [10.57, 1.62, 10.36], [0.23, 10.18, 2.93], [3.6, 9.95, 8.44], [5.96, 11.02, 3.85], [7.92, 2.71, 8.31], [9.78, 6.96, 6.21], [8.69, 5.3, 4.67], [7.01, 4.29, 6.35], [2.67, 7.4, 8.89], [9.72, 0.28, 6.82], [6.83, 6.09, 2.95], [7.28, 1.65, 5.3], [6.98, 4.3, 0.71], [0.49, 6.22, 8.24], [1.12, 8.83, 7.39], [2.38, 2.47, 4.0], [2.86, 1.37, 7.53], [2.71, 4.27, 8.6], [5.09, 8.3, 3.41]], "Pb": [[4.12, 5.23, 6.66], [8.94, 2.82, 2.79], [5.71, 11.0, 9.29], [0.34, 11.1, 8.25]], "Ti": [[8.38, 5.73, 6.68], [2.51, 1.5, 5.73], [1.55, 6.0, 1.69], [6.71, 5.0, 4.48], [10.21, 5.79, 9.36], [1.45, 9.84, 4.38]]}}, "density": {"method": "The volume that VASP's r²SCAN+rVV10 gave after the learned potential's quench.", "known_error": "It was 4% from the measured density (root mean square) in 45 oxide glasses and dense films.", "g_per_cm3": 4.78}, "thermal_conductivity": {"method": "Calculated by the harmonic theory of Allen and Feldman, in r²SCAN+rVV10 without spin, by our plane-wave PAW DFT code. That relaxed the cell's atoms again at its volume, to 0.003 eV/Å, and found its force constants by perturbation theory, at 500 eV and Γ. They were interpolated to 4×4×4 wavevectors, with the long-ranged forces of the Born charges. A mode's diffusivity sums its couplings to the others by the heat flux, and we gave that sum's delta function a Gaussian's standard deviation of 1.2 meV, which is four spacings of the lower half of the modes. The modes have Bose–Einstein statistics, and the structure is frozen at every temperature. Anharmonicity, the long free paths of sound waves, any electrons' heat and a film's interfaces are left out.", "known_error": "It usually reads low, and it failed its check on films. For about 55 bulk oxide glasses at room temperature, it gave a median 0.8 of the measured value, and 0.65 to 1.1 for eight in ten. About a quarter of those were measured as diffusivities, which we multiplied by our own heat capacities. For 19 oxide and nitride films the median was 0.8 too, but that range was 0.5 to 1.6, and it predicted the changes between one laboratory's films no better than assuming none. In–Zn and In–Ga–Zn oxides read 0.45 to 0.75, and no oxide of Hf or Zr could be checked. Other temperatures are nearly unchecked, and the cold values can be much lower still, as Si₃N₄'s was at 100 K.", "at_300_k_w_per_m_k": 0.753, "along_x_y_and_z_at_300_k_w_per_m_k": [0.738, 0.764, 0.757], "by_temperature_w_per_m_k": {"100 K": 0.366, "150 K": 0.513, "200 K": 0.62, "250 K": 0.697, "300 K": 0.753, "400 K": 0.825, "500 K": 0.866, "600 K": 0.891}}, "dielectric_response": {"method": "Perturbation theory in r²SCAN+rVV10 by our DFT code, on a shifted 2×2×2 mesh, with the ions' part from the harmonic modes at Γ. One soft mode can dominate that part in a cell.", "known_error": "These weren't themselves checked against measurements. In 356 oxide cells both constants were a median 2% above those of a method in VASP, whose static constant erred by about 25% against measured oxides. That one was 1.6 to 1.8 times too high for five of nine films with much La or Zr, and only 0.4 to 0.6 of the four highest measured constants, those of Nb₂O₅, SrTa₂O₆, LaLuO₃ and a bismuth borate.", "electronic_dielectric_constant": 4.73, "static_dielectric_constant": 24.1, "mean_born_charges_e": {"Nb": 6.22, "O": -2.56, "Pb": 3.39, "Ti": 5.21}}, "run_times": ["r²SCAN+rVV10 relaxation, perturbation theory with a field and Allen–Feldman sums in our DFT code (96 atoms): 574 s on 16 vCPUs (AMD EPYC)."]}